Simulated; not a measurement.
{"formula": "SrGaAlSe4", "space_group": "P4/nbm", "property": "vacancy", "of": {"defect": "Se vacancy", "charge": 0}, "method": {"name": "r²SCAN+rVV10 supercell, relaxed in a fixed cell", "program": "dft", "known_error": "In 25 pure metals the vacancy's energy was 0.3 eV from the measured one on average and up to 1.1 eV off, and five vacancies other than O's in compounds with a gap were 0.2 to 1.1 eV too low; no alloy or metallic compound was checked, and of magnetic compounds only two oxides, whose O vacancies were 0.3 and 0.9 eV too high."}, "notes": ["It is in a supercell of 84 atoms that repeats every 10.9 Å.", "In the compound the chemical potential of Se is at most its element's, and wherever it is lower, the vacancy costs less by as much.", "Only the neutral defect was calculated, though in a crystal with a gap a charged one may cost less.", "The remaining notes are on the crystal's structure and ground state.", "The gap in r²SCAN+rVV10 is typically 20 to 30% too narrow, by our tests."], "structure": {"origin_choice": 2, "cell": {"a": 7.733, "c": 6.201}, "sites": [["Sr", "2a", 0.25, 0.25, 0], ["Ga", "2d", 0.75, 0.25, 0.5], ["Al", "2c", 0.75, 0.25, 0], ["Se", "8m", 0.0814, 0.9186, 0.2468]], "relaxed_in": "r²SCAN+rVV10", "starting_structure": "a calculated one, made by putting other elements into a structure from the Materials Project or the Crystallography Open Database and relaxing it with the learned potential PET-OMat"}, "values": {"formation_energy_with_its_atom_put_in_its_element_eV": 3.08, "the_same_with_no_atom_moved_eV": 3.77, "element_as": "trigonal Se (space group P3_121)", "change_of_net_moment_muB": 0.0}, "ground_state": {"method": "r²SCAN+rVV10", "program": "dft", "energy_above_hull_meV_per_atom": 8, "magnetic_order": "none"}, "notes_on_the_results": {"notes": ["Relaxing moves the nearest atoms: 1 Al by 0.07 Å inwards; 1 Ga by 0.39 Å inwards. The only distance that shortens by 0.4 Å or more, to under 3.6 Å, is Al–Ga, from 3.10 to 2.59 Å.", "The crystal's gap in r²SCAN+rVV10 is 2.26 eV, and the vacancy leaves 2.0 electrons in it, about 0.4 eV above the valence band.", "A learned potential (PET-OMat) gave DFT its first guess, and found no other low minimum by pushing the atoms around this vacancy. From the undistorted crystal, DFT reached the same energy."]}, "run_times": {"this_property": ["The learned potential PET-OMat, relaxations of a supercell with a vacancy (83 atoms, 1 defect position): 41 s on 16 vCPUs (AMD EPYC).", "r²SCAN+rVV10 relaxation in a fixed cell, 3 runs (4 k-points): from 49 s (84 atoms, 5 steps) to 77 s (83 atoms, 8 steps) on 16 vCPUs (AMD EPYC), summing to 3.2 min.", "r²SCAN+rVV10 single point, 6 runs (83 atoms): from 32 s (4 k-points) to 73 s (4 k-points, spin-polarised) on 16 vCPUs (AMD EPYC), summing to 5.5 min.", "r²SCAN+rVV10 single point, 2 runs (14 atoms): 10 s (24 k-points) and 15 s (48 k-points) on 4 vCPUs (AMD EPYC).", "Together these used 2.5 vCPU-hours.", "Its runs, timed or not, include those on the perfect crystal, but not any shared ones behind its element's energy."]}}